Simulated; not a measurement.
{"formula": "SnPO3F", "space_group": "P2_1/c", "property": "point defect", "of": {"defect": "S on F's site"}, "method": {"name": "HSE06 supercell at one k-point, with the atoms held where r²SCAN+rVV10 left them after a search in PBEsol, and corrected for its size", "program": "VASP 6.6.1, with our DFT code for the band gap and the permittivities, and pydefect 0.10.1 for the correction", "known_error": "Only two deep acceptors' levels were checked, which were 0.06 and 0.13 eV deeper than measured; it binds localised holes less deeply than our study in r²SCAN, by up to 2 eV in the widest gaps."}, "notes": ["Charges from +1 to −1 were calculated, in a supercell of 96 atoms whose images lie 10.3 Å apart. There, at one mean-value k-point, away from Γ, VASP relaxed ten defect structures with PBEsol, and then, with r²SCAN+rVV10, the best at each charge that the defect held. A relaxation stops, often at its first step in the second functional, once it is predicted to gain under 4 meV more in the first or 8 meV in the second, and that gain is counted. One that runs out of steps may have up to 50 meV left. The size correction (after Kumagai and Oba) uses a static permittivity of 7.8 to 8.9 by axis.", "Only the nearest neighbours are listed, so longer bonds may be left out.", "The remaining notes are on the crystal's structure and ground state.", "The gap in r²SCAN+rVV10 is typically 20 to 30% too narrow, by our tests."], "caution": "Some of these results are doubtful; see the notes after them.", "structure": {"cell": {"a": 4.623, "b": 12.443, "c": 6.099, "beta": 98.1}, "sites": [["Sn", "4e", 0.0289, 0.1249, 0.2655], ["P", "4e", 0.4029, 0.6483, 0.8419], ["O", "4e", 0.2132, 0.7302, 0.7071], ["O", "4e", 0.2401, 0.5752, 0.9829], ["O", "4e", 0.3138, 0.1948, 0.5387], ["F", "4e", 0.4998, 0.5718, 0.6614]], "relaxed_in": "r²SCAN+rVV10", "starting_structure": "a calculated one from the Materials Project"}, "values": {"host_band_gap_eV": 4.45, "stable_charges": [1, -1], "transition_levels": [{"charges": "+1/-1", "above_valence_band_eV": 1.36, "below_conduction_band_eV": 3.1}]}, "ground_state": {"method": "r²SCAN+rVV10", "program": "our DFT code", "energy_above_hull_meV_per_atom": 0, "magnetic_order": "none"}, "notes_on_the_results": {"notes": ["VASP then ran HSE06 on three of the defect's structures and on the perfect cell, with the atoms held. Those are the states that were stable in r²SCAN or might become so, and the hybrid hasn't tested any other charge. The valence-band top is the perfect cell's highest level, moved by r²SCAN's step from its k-point to the true top, and the gap of 4.5 eV is HSE06's by our DFT code. These values leave out spin–orbit coupling, which narrows the ground state's gap by 0.02 eV.", "As the Fermi level rises through the gap, the defect's charge goes from +1 to −1. (+1/−1) lies 1.36 eV above the valence-band top and 3.10 eV below the conduction-band bottom. It takes more than one electron at once (negative U), and there the charge 0 lies 0.13 eV higher.", "Counting from the valence-band top, the study from r²SCAN+rVV10's energies, in the same gap, has (+1/0) unsettled at 0.73 eV; (0/−1) at 1.72 eV. That study's energy at a charge of 0 isn't plain r²SCAN's, whose self-interaction tends to spread a carrier. The trapped hole's energy is taken from its orbital, as calculated in the same structure without that carrier.", "At a charge of −1, it has 1 P at 1.99 Å, where F had 1 P at 1.57 Å, and lies 0.5 Å off the site. At a charge of +1, it has 1 P at 2.15 Å, 1 Sn at 2.31 Å and 1 F at 2.58 Å, where F had 1 P at 1.57 Å and 1 F at 2.66 Å, and lies 1.5 Å off the site, and one Sn atom has moved 0.7 Å off its site.", "With self-interaction taken out, the study in r²SCAN traps a hole 1.72 eV from the valence-band top, at a charge of 0. Methods can differ by half an eV or more on such a carrier, even on one structure.", "HSE06 often makes so wide a gap too narrow, by a few tenths of an eV or, in the widest, by over 2 eV, so levels may lie further from one edge or both than is given, and one just inside the true gap may be missed."]}, "run_times": {"this_property": ["Our DFT code, r²SCAN single point (24 atoms, 24 k-points): 14 s on 4 vCPUs (AMD EPYC).", "Our DFT code, r²SCAN single point (24 atoms, 112 k-points): 11 s on 16 vCPUs (AMD EPYC).", "Our DFT code, r²SCAN single point with band energies, 3 runs (24 atoms): from 7 s (24 k-points, bands at 24 k-points) to 13 s (56 k-points, bands at 4 k-points) on 16 vCPUs (AMD EPYC), summing to 33 s.", "Our DFT code, HSE06 single point with band energies (24 atoms, 18 k-points, bands at 1 k-point): 2.1 min on 16 vCPUs (AMD EPYC).", "Our DFT code, r²SCAN DFPT Γ-point phonons, permittivity and Born charges with their ground state (24 atoms, 24 k-points, further k-points of its own for the field's response): 65 s on 16 vCPUs (AMD EPYC).", "pydefect, finite-size charge corrections, 18 runs: 2 to 5 s each on 4 vCPUs (AMD EPYC), summing to 62 s.", "Its runs, timed or not, include those on the perfect crystal, and the semilocal search for the defect's structures."]}}